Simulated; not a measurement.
{"step": "C2H2* → CHC* + H*", "face": "W(110)", "about": "Part of a network of reactions for the thermal atomic layer deposition of W on itself. The slab was cut from the crystal at rev-vdW-DF2's lattice (a = 3.172 Å), and is 6.7 Å thick, with its lowest 50% of atoms held. In rev-vdW-DF2's tests of this slab with Cl, CO and an adatom, a finer k-mesh than the energies' moved an energy of adsorption by up to 0.04 eV (2.1%), a wider cell (where the site was the same) by 0.010 eV (0.5%), and more held layers by 0.02 eV (0.8%), where the percentages are of those energies' mean size.", "method": "Plane-wave PAW DFT in our DFT code. rev-vdW-DF2 made the structures and vibrations, from starts that learned potentials proposed, and r²SCAN+rVV10, optB88-vdW and RPBE are single points on those structures. optB88-vdW is close kin to rev-vdW-DF2, so their agreement shows little, and RPBE has no dispersion, so it binds large fragments too weakly. A star marks what is adsorbed. Each fragment is alone in its cell on a clean face, where a film that grows is crowded and rough. Energies are electronic, with no zero-point energy unless they say so. The slab is W64, with its lowest 32 atoms held, in a cell of 1.14 nm² by 22.5 Å, with a dipole correction. Its k-mesh is 3×3 for structures and 3×3 for energies, which are extrapolated from a Gaussian smearing of 0.2 eV. Each energy had a search for lower electronic states. rev-vdW-DF2's also tested for a magnet, and the other methods have spin only where it found one. Wavenumbers are with the slab held still, so by the reduced mass the stretch of a bond to one of its atoms is too low, by up to about half where that atom is much the lighter. Reactants and products are each at their lowest found, and apart, from runs that aren't among those timed here. Free molecules and solids were relaxed in rev-vdW-DF2 too, in cells and meshes of their own, and each method has one cutoff for them and the slab. Atoms count as bonded within 1.22 times the sum of their covalent radii plus 0.1 Å, and hollows of different stacking aren't told apart.", "search": "The learned potential PET-MAD began 18 scans and 40 guesses with the bonds half made, and refined the lowest, which it also tried at 24 other places. Another learned potential climbed from 32 copies of the lowest tops. DFT tried 3 of the lowest paths, and a lower one may exist. Moves between sites and conformers are taken to be faster than the step. One calculator jumped between all these structures, which is the likely cause of any warning on its trajectory's energy.", "known_errors": ["Against 15 barriers of small molecules on Ru, Rh, Ir and NiAl, derived from measurements (three are those of functionals that match molecular beams, one of them RPBE), the mean absolute error was 0.41 eV (46% of the mean size) in rev-vdW-DF2, 0.50 (55%) in r²SCAN+rVV10, 0.35 (39%) in optB88-vdW and 0.16 (18%) in RPBE. On average rev-vdW-DF2 put the 7 from the gas 0.56 eV (77%) too low, the 5 splittings on the surface 0.29 eV (31%) too low and the 3 recombinations 0.28 eV (22%) too high. In rev-vdW-DF2, 29 differences between them of over 0.2 eV (0.87 on average) were 58% off, and 86% had the right sign. So rev-vdW-DF2 missed our pass mark (0.2 eV and 25%, with differences under 50% off and 85% right in sign). RPBE met it. Trends between faces are barely tested. No measured case had a halogen, a precursor or a large ligand, or was on Mo or a silicide.", "A random 162 steps were searched again on PET-MAD alone, about three times as hard and from another seed. In rev-vdW-DF2 its top was over 0.1 eV lower (about 14% of a typical barrier) in 24, and that much higher in 11. Only 10 of the lower ones were converged saddles that lead to the products, and those were at most 0.5 eV lower.", "As a test of the program alone, VASP made r²SCAN+rVV10 single points on the same structures for 1099 steps of smaller fragments without spin. Its barriers differed from our DFT code's by a mean 0.004 eV (0.6% of their mean size), and by at most 0.03."], "outcome": "The top is a saddle that was converged on DFT's forces, with a negative curvature along its mode. DFT relaxations from its two sides gave the structures before and after it. Those could stop at 0.05 eV/Å, so either may be a shelf and no true minimum.", "top_above_the_reactants_eV": {"rev-vdW-DF2": 1.15, "r²SCAN+rVV10": 1.22, "optB88-vdW": 1.18, "RPBE": 1.21, "range": "0.07 eV, 6% of their mean size (0.07 eV without RPBE)"}, "top_above_the_free_molecule_eV": {"rev-vdW-DF2": -3.38, "r²SCAN+rVV10": -3.8, "optB88-vdW": -3.14, "RPBE": -2.63, "range": "1.17 eV, 36% of their mean size (0.66 eV without RPBE)", "signs": "agree"}, "reaction_energy_eV": {"rev-vdW-DF2": -0.01, "r²SCAN+rVV10": -0.11, "optB88-vdW": 0.02, "RPBE": 0.02, "range": "0.13 eV, of values near zero (0.13 eV without RPBE)", "signs": "too near zero to tell"}, "rates": {"about": "By transition-state theory, at kT/h over the highest in free energy of the top and the two sides, with no tunnelling, diffusion or count of equivalent paths. Where two fragments meet, a constant is per site, and is to be multiplied by both coverages. The adsorbate's atoms vibrate harmonically on a rigid slab, with imaginary modes and those under 50 cm⁻¹ raised to that, which understates the entropy of what is loosely bound.", "°C": [200, 300, 400], "forward": {"rev-vdW-DF2_zero_point_change_to_the_top_eV": -0.17, "rev-vdW-DF2_prefactor_over_the_top_at_300_°C_per_s": "1.4e+13", "log10_rate_constant_per_s": {"rev-vdW-DF2": [2.6, 4.5, 5.9], "r²SCAN+rVV10": [1.9, 3.9, 5.4], "optB88-vdW": [2.2, 4.2, 5.6], "RPBE": [1.9, 3.9, 5.4], "range": [0.7, 0.6, 0.5], "range_without_RPBE": [0.7, 0.6, 0.5]}}, "backward": {"rev-vdW-DF2_zero_point_change_to_the_top_eV": -0.05, "rev-vdW-DF2_prefactor_over_the_top_at_300_°C_per_s": "1.7e+13", "log10_rate_constant_per_s": {"rev-vdW-DF2": [1.4, 3.6, 5.1], "r²SCAN+rVV10": [-0.4, 2.1, 3.8], "optB88-vdW": [1.4, 3.5, 5.0], "RPBE": [1.0, 3.2, 4.8], "range": [1.8, 1.5, 1.3], "range_without_RPBE": [1.8, 1.5, 1.3]}}, "from_the_gas": {"about": "Of an ideal gas that is trapped at every collision, and then either leaves or takes this step, on 15 sites a nm².", "collisions_per_site_and_s_at_10_Pa": [16000.0, 14000.0, 13000.0], "log10_chance_per_collision": {"rev-vdW-DF2": [0.0, 0.0, 0.0], "r²SCAN+rVV10": [0.0, 0.0, 0.0], "optB88-vdW": [0.0, 0.0, 0.0], "RPBE": [0.0, 0.0, 0.0], "range": [0.0, 0.0, 0.0], "range_without_RPBE": [0.0, 0.0, 0.0]}}}, "in_rev-vdW-DF2": {"apart": {"C2H2*": "C to 3 W (×2)", "CHC*": "C to 3 W (×2)", "H*": "H to 3 W"}, "along_the_path": {"before": {"eV_against_the_top_on_the_structures_mesh": -1.15, "parting_C1–H2_Å": 1.1, "bonded": "C to 3 W (×2)"}, "top": {"eV_against_the_top_on_the_structures_mesh": 0.0, "parting_C1–H2_Å": 1.66, "bonded": "C to 3 W (×2); H to 1 W"}, "after": {"eV_against_the_top_on_the_structures_mesh": -1.12, "parting_C1–H2_Å": 3.21, "bonded": "C to 3 W (×2); H to 3 W"}}, "at_the_top": {"bonds_to_the_slab_Å": {"C1–W(s)": [2.0, 2.18, 2.18], "H2–W(s)": [1.83], "C3–W(s)": [2.22, 2.34, 2.34]}, "own_bonds_Å": {"C1–C3": 1.41, "C3–H4": 1.1}, "bader_charge_e": -1.42, "bader_charges_e": {"C1": -0.81, "H2": -0.12, "C3": -0.58, "H4": 0.09}, "work_function_eV": {"clean": 5.02, "with_it": 4.81}, "d_band_centre_of_the_bonded_atoms_when_clean_eV": 0.0, "largest_move_of_a_slab_atom_Å": 0.15, "wavenumbers_cm-1": "1056i 287 347 362 449 454 557 735 954 1248 1588 2969", "structure_Å": "C1 0.00 0.00 1.29; H2 1.25 -0.89 1.94; C3 -1.12 0.79 1.59; H4 -1.45 1.02 2.61; W(s) 1.32 -0.94 0.12; W(s) 0.34 1.74 0.02; W(s) -1.52 -0.90 0.02; W(s) -2.44 1.73 0.06"}}, "notes": ["No barrier was sought between the gas and its adsorbed state."], "run_times": ["a search for a fragment's poses with the learned potential PET-MAD (68 atoms): 113 s on 16 vCPUs (Intel Xeon).", "a search for a step's saddles with the learned potential PET-MAD (68 atoms): 439 s on 16 vCPUs (Intel Xeon).", "rev-vdW-DF2 search for a saddle and its ends in our DFT code, with the learned potential PET-MAD choosing the steps, 2 runs (68 atoms): 841 to 950 s each on 16 vCPUs (AMD EPYC, Intel Xeon).", "rev-vdW-DF2 relaxation of a slab in our DFT code (64 atoms): 78 s on 16 vCPUs (Intel Xeon).", "rev-vdW-DF2 single point on a slab in our DFT code, with a search for lower electronic states, 3 runs (64 to 68 atoms): 35 to 337 s each on 16 vCPUs (AMD EPYC).", "r²SCAN+rVV10 single point on a slab in our DFT code, with a search for lower electronic states, 2 runs (64 to 68 atoms): 196 to 217 s each on 16 vCPUs (Intel Xeon).", "optB88-vdW single point on a slab in our DFT code, with a search for lower electronic states, 2 runs (64 to 68 atoms): 68 to 75 s each on 16 vCPUs (AMD EPYC, Intel Xeon).", "RPBE single point on a slab in our DFT code, with a search for lower electronic states, 2 runs (64 to 68 atoms): 36 to 41 s each on 16 vCPUs (AMD EPYC).", "searches for saddles and their ends with a learned potential, and not DFT (68 atoms): 5 s on one shared H100.", "rev-vdW-DF2 force constants of an adsorbate by finite differences in our DFT code (68 atoms): 701 s on 16 vCPUs (AMD EPYC)."]}